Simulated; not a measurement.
{"formula": "LiYPb2", "space_group": "P4/mmm", "property": "electric field gradients and quadrupole couplings", "method": {"name": "r²SCAN", "program": "dft", "known_error": "In our tests on 74 crystals, 83 quadrupole couplings of various elements lay typically 10% from the measured ones, and within 25% four times in five, though small ones can be far off."}, "notes": ["The gradients are for atoms at rest. Vzz is the tensor's principal value of largest size.", "Spin–orbit coupling is left out, which can move the gradients at and beside Pb. In our tests it moved some heavy elements' by next to nothing, and Bi's in Bi₂Se₃ by over half.", "We haven't compared a gradient at Pb with measurement, so the known error doesn't cover it."], "caution": "Some of these results are doubtful; see the notes after them.", "structure": {"cell": {"a": 4.809, "c": 4.408}, "sites": [["Li", "1a", 0, 0, 0], ["Y", "1c", 0.5, 0.5, 0], ["Pb", "2e", 0, 0.5, 0.5]], "relaxed_in": "r²SCAN", "starting_structure": "a calculated one from the Alexandria database"}, "values": {"sites": {"Li": {"Vzz_1e21_V_per_m2": 0.0}, "Y": {"Vzz_1e21_V_per_m2": -1.91, "asymmetry": 0.0}, "Pb": {"Vzz_1e21_V_per_m2": -47.0, "asymmetry": 0.92}}}, "ground_state": {"method": "r²SCAN", "program": "dft", "energy_above_hull_meV_per_atom": 9, "magnetic_order": "none"}, "notes_on_the_results": {"notes": ["At Li, Vzz is under 0.005 in size, and is counted as zero.", "At Y and Pb, a coarser mesh of k-points may change the gradient by up to a quarter, or by 0.04 × 10²¹ V/m² where it is small.", "Where the asymmetry is near 1, Vzz's sign and axis say little.", "The remaining notes are on the crystal's structure and ground state.", "Spin–orbit coupling takes the ground state's density of states at the Fermi level from 0.39 to 0.31 per eV per atom."]}, "run_times": {"this_property": ["r²SCAN single point with electric field gradients (4 atoms, 9,826 k-points): 15 s on 16 vCPUs (Intel Xeon).", "r²SCAN single point with electric field gradients (4 atoms, 3,744 k-points): 28 s on 4 vCPUs (Intel Xeon).", "Together these used 5.9 vCPU-minutes."]}}